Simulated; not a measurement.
{"formula": "MgSb2S4", "space_group": "C2/m", "property": "shifts of the vibrations at Γ with pressure", "method": {"name": "harmonic modes at Γ, from force constants by displacements in r²SCAN+rVV10, in cells with 2% less and more volume, with the shape and atoms relaxed", "program": "The DFT code, with our own scripts for the modes and their slopes", "known_error": "In our tests on 14 insulators without moments, half of 62 measured slopes, all under 10 cm⁻¹ per GPa, were met within 0.4, and nine in ten within 1.1."}, "notes": ["A Grüneisen parameter is −d ln ν/d ln V, and a slope is that times the frequency over the bulk modulus, both at zero pressure and 0 K.", "In our tests, two codes' Grüneisen parameters differed by up to 0.15 for lines above 170 cm⁻¹, and mostly by up to 0.4 for those from 90 to 150, and none under 90 was compared. For a line near 90 cm⁻¹ that pressure softens fast, they were −5.9 and −4.4.", "Polar modes are taken at their transverse frequencies.", "The cell's angles change too, so the axes' changes needn't add up to the volume's.", "The values leave out spin–orbit coupling.", "The remaining notes are on the crystal's structure and ground state.", "The gap in r²SCAN+rVV10 is typically 20 to 30% too narrow, by our tests."], "values": {"highest_mode_slope_cm-1_per_GPa": -4.3, "highest_mode_gruneisen_parameter": -0.31, "least_gruneisen_parameter_of_modes_from_50_cm-1": -0.38, "modes": [{"frequency_cm-1": 58, "symmetry": "Bg", "allowed_in": "Raman", "gruneisen_parameter": 0.7, "slope_cm-1_per_GPa": 1.6, "kinetic_energy_and_motion": "Sb 92%"}, {"frequency_cm-1": 74, "symmetry": "Ag", "allowed_in": "Raman", "gruneisen_parameter": 0.2, "slope_cm-1_per_GPa": 0.8, "kinetic_energy_and_motion": "Sb 83%, S 17%"}, {"frequency_cm-1": 102, "symmetry": "Bu", "allowed_in": "infrared", "gruneisen_parameter": 1.0, "slope_cm-1_per_GPa": 4.3, "kinetic_energy_and_motion": "S 51%, Sb 25%, Mg 24%"}, {"frequency_cm-1": 109, "symmetry": "Ag", "allowed_in": "Raman", "gruneisen_parameter": 2.4, "slope_cm-1_per_GPa": 10.6, "kinetic_energy_and_motion": "Sb 80%, S 20%"}, {"frequency_cm-1": 112, "symmetry": "Au", "allowed_in": "infrared", "gruneisen_parameter": 0.1, "slope_cm-1_per_GPa": 0.6, "kinetic_energy_and_motion": "S 49%, Sb 32%, Mg 19%"}, {"frequency_cm-1": 189, "symmetry": "Ag", "allowed_in": "Raman", "gruneisen_parameter": 1.35, "slope_cm-1_per_GPa": 10.5, "kinetic_energy_and_motion": "S 96%"}, {"frequency_cm-1": 199, "symmetry": "Bg", "allowed_in": "Raman", "gruneisen_parameter": 0.51, "slope_cm-1_per_GPa": 4.2, "kinetic_energy_and_motion": "S 99%"}, {"frequency_cm-1": 207, "symmetry": "Au", "allowed_in": "infrared", "gruneisen_parameter": 0.04, "slope_cm-1_per_GPa": 0.4, "kinetic_energy_and_motion": "S 74%, Mg 21%; stretches Sb–S"}, {"frequency_cm-1": 207, "symmetry": "Bu", "allowed_in": "infrared", "gruneisen_parameter": 0.63, "slope_cm-1_per_GPa": 5.4, "kinetic_energy_and_motion": "S 70%, Sb 18%"}, {"frequency_cm-1": 224, "symmetry": "Bg", "allowed_in": "Raman", "gruneisen_parameter": 0.57, "slope_cm-1_per_GPa": 5.2, "kinetic_energy_and_motion": "S 93%; stretches Sb–S"}, {"frequency_cm-1": 253, "symmetry": "Bu", "allowed_in": "infrared", "gruneisen_parameter": 0.94, "slope_cm-1_per_GPa": 9.8, "kinetic_energy_and_motion": "Mg 77%, S 22%; stretches Mg–S"}, {"frequency_cm-1": 262, "symmetry": "Au", "allowed_in": "infrared", "gruneisen_parameter": 1.25, "slope_cm-1_per_GPa": 13.5, "kinetic_energy_and_motion": "Mg 54%, S 45%; stretches Mg–S"}, {"frequency_cm-1": 272, "symmetry": "Bu", "allowed_in": "infrared", "gruneisen_parameter": 0.77, "slope_cm-1_per_GPa": 8.6, "kinetic_energy_and_motion": "S 64%, Mg 29%; stretches Mg–S"}, {"frequency_cm-1": 273, "symmetry": "Ag", "allowed_in": "Raman", "gruneisen_parameter": 0.68, "slope_cm-1_per_GPa": 7.6, "kinetic_energy_and_motion": "S 100%"}, {"frequency_cm-1": 294, "symmetry": "Ag", "allowed_in": "Raman", "gruneisen_parameter": -0.12, "slope_cm-1_per_GPa": -1.4, "kinetic_energy_and_motion": "S 81%, Sb 19%; stretches Sb–S"}, {"frequency_cm-1": 300, "symmetry": "Bu", "allowed_in": "infrared", "gruneisen_parameter": -0.02, "slope_cm-1_per_GPa": -0.2, "kinetic_energy_and_motion": "S 50%, Mg 39%; stretches Mg–S and Sb–S"}, {"frequency_cm-1": 312, "symmetry": "Ag", "allowed_in": "Raman", "gruneisen_parameter": -0.38, "slope_cm-1_per_GPa": -4.9, "kinetic_energy_and_motion": "S 86%; stretches Sb–S"}, {"frequency_cm-1": 336, "symmetry": "Bu", "allowed_in": "infrared", "gruneisen_parameter": -0.31, "slope_cm-1_per_GPa": -4.3, "kinetic_energy_and_motion": "S 77%, Sb 17%; stretches Sb–S"}], "bulk_modulus_GPa": 24, "percent_change_of_axes_for_1_percent_of_volume": {"a": 0.42, "b": 0.1, "c": 0.54}}, "structure": {"cell": {"a": 12.53, "b": 3.787, "c": 8.035, "beta": 108.56}, "sites": [["Mg", "2a", 0, 0, 0], ["Sb", "4i", 0.2471, 0, 0.7596], ["S", "4i", 0.1374, 0, 0.3163], ["S", "4i", 0.377, 0, 0.0636]], "relaxed_in": "r²SCAN+rVV10", "starting_structure": "a guess, made by putting other elements into another crystal's structure, and relaxing or resizing it with learned potentials"}, "ground_state": {"method": "r²SCAN+rVV10", "program": "dft", "energy_above_hull_meV_per_atom": 9, "magnetic_order": "none"}, "notes_on_the_results": {"notes": ["A separate calculation of its harmonic spectrum, by frozen waves, found no imaginary mode at its own wavevectors."]}, "run_times": {"this_property": ["r²SCAN+rVV10 relaxation in a fixed cell, 9 runs (7 atoms, 225 k-points): from 7 s (1 step) to 18 s (5 steps) on 16 vCPUs (AMD EPYC), summing to 1.9 min.", "r²SCAN+rVV10 finite-difference Γ-point phonons with their ground state, 3 runs (7 atoms, 108 k-points): 39 to 59 s each on 16 vCPUs (Intel Xeon), summing to 2.5 min.", "Together these used 71 vCPU-minutes."]}}